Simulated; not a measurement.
{"molecule": "HfEtCl3", "what": "The cross section and rate for the ionisation of trichloro(ethyl)hafnium by electrons, with its polarisability, in the gas", "formula": "C2H5Cl3Hf", "ligands": {"Et": "ethyl"}, "about": "Each species is calculated as one molecule in vacuum, in its lowest form found. Molecules are chosen to fill series, and some have never been made.", "series": ["The ions of MEtCl3, in the gas", "The ions of HfCl3X, in the gas", "The ions of HfEtClₙ, in the gas"], "method": {"structure": "The lowest form found of the neutral, a singlet, from starts that the learned potential OrbMol-v2 proposed. It was relaxed in ωB97X-D3(BJ), in PySCF.", "cross_section": "The binary-encounter-Bethe (BEB) model of Kim and Rudd (Phys. Rev. A 50, 3954), a formula with no fitted constant, on the binding and kinetic energies of Hartree–Fock orbitals from PySCF 2.15.1. Those are in def2-TZVP. The level with the largest share (100%) of the orbital that ωB97X-D3(BJ)'s ion lacks is moved to ωB97M-V's vertical ionisation energy, as is any that lies above that, and the others keep Hartree–Fock's energies, which are often too deep. The rates depend strongly on those levels, so they're rougher than the peak. It's the total over all the ions that a collision gives, but leaves out excitation followed by autoionisation. Orbitals of like energies are listed together. Atoms beyond Ne have that basis uncontracted, and SBKJC core potentials, after Huo and Kim (Chem. Phys. Lett. 319, 576). Ionisation from those cores is left out.", "on_G₀W₀'s_levels": "The same sum, on ωB97X-D3(BJ)'s orbitals in that basis, with their binding energies from PySCF's G₀W₀ (density-fitted, by analytic continuation), and with no level moved. Each estimates a band of the photoelectron spectrum, without spin–orbit coupling, though beyond about 20 eV a real band often breaks up into satellites. Levels that DFT puts deeper than 40 eV only keep DFT's energies, and are marked so. A level's make-up is Löwdin's, in the free atoms' orbitals.", "dipole_and_polarisability": "ωB97M-V without its VV10 term, in PySCF, with all electrons in x2c-TZVPPall and diffuse functions. The polarisability is the electronic part alone, from the dipole in small static fields."}, "checks_against_measurements": ["On 1 measured peak cross section of a transition metal's compound, BEB on Hartree–Fock's levels is off by 0.30 Å² (2.0%), but that is too few to judge. BEB on G₀W₀'s levels is off by 9.7%.", "The rates, and the cross sections away from the peak, aren't checked.", "On 23 measured first photoelectron bands of transition metals' compounds (mostly closed shells), G₀W₀ is off by a mean of 0.25 eV (2.6%) and at most 0.7 eV, which passes the limit of 5% that was set beforehand. Their deeper levels aren't checked.", "On 16 measured polarisabilities (of hydrides, halides, three metallocenes and OsO4), ωB97M-V is off by a mean of 0.31 Å³ (3.6%), which passes the limit of 6% that was set beforehand, as do its trends. It had no case like this one, so this counts as unchecked."], "vertical_ionisation_energy_eV": {"ωB97M-V": 9.96, "PBE0-D3(BJ)": 9.79, "r²SCAN-D4": 9.64, "B2GP-PLYP-D3(BJ)": 9.89, "CCSD(T)": 9.96}, "Hartree–Fock_orbitals_[binding_eV,kinetic_eV,electrons]": [[11.0, 32.9, 2, "moved to the ionisation energy"], [12.7, 23.5, 2], [13.0, 23.1, 4], [13.5, 22.3, 6], [13.8, 27.5, 2], [14.2, 25.7, 4], [14.4, 30.2, 2], [14.9, 24.1, 2], [16.1, 25.0, 2], [16.8, 23.7, 2], [22.9, 33.7, 2], [27.9, 34.5, 2], [29.5, 15.8, 6], [46.7, 43.0, 6], [83.4, 33.2, 2], [305.4, 435.9, 4]], "BEB_cross_section_Å²": {"10 eV": 0.00452, "12 eV": 0.272, "15 eV": 1.74, "20 eV": 6.23, "30 eV": 12.2, "50 eV": 17.0, "70 eV": 17.9, "100 eV": 17.4, "200 eV": 13.6, "500 eV": 7.92, "1000 eV": 4.78}, "its_peak": {"eV": 72, "Å²": 17.9}, "BEB_rate_coefficient_for_Maxwellian_electrons_m³_per_s": {"kT = 2 eV": {"value": 2.7e-16, "with_the_methods'_highest_and_lowest_ionisation_energies": [2.7e-16, 2.9e-16]}, "kT = 3 eV": {"value": 2.7e-15, "with_the_methods'_highest_and_lowest_ionisation_energies": [2.7e-15, 2.8e-15]}, "kT = 5 eV": {"value": 2.1e-14, "with_the_methods'_highest_and_lowest_ionisation_energies": [2.1e-14, 2.1e-14]}, "kT = 10 eV": {"value": 1.2e-13, "with_the_methods'_highest_and_lowest_ionisation_energies": [1.2e-13, 1.2e-13]}}, "on_G₀W₀'s_levels": {"G₀W₀_levels_[binding_eV,kinetic_eV,electrons,make-up]": [[10.1, 33.6, 2, "60% C 2p"], [11.9, 23.8, 2, "99% Cl 3p"], [12.2, 23.5, 4, "94% Cl 3p"], [12.6, 22.9, 6, "83% Cl 3p"], [13.0, 27.5, 2, "42% C 2p, 37% H 1s"], [13.3, 25.8, 4, "78% Cl 3p"], [13.4, 30.5, 2, "63% C 2p"], [13.9, 24.5, 2, "76% Cl 3p"], [15.0, 25.4, 2, "63% C 2p, 25% H 1s"], [15.7, 24.0, 2, "63% C 2p, 30% H 1s"], [20.4, 34.5, 2, "39% C 2s, 36% H 1s"], [24.2, 35.3, 2, "59% C 2s, 29% H 1s"], [24.8, 15.8, 6, "89% Cl 3s"], [42.4, 43.0, 6, "97% Hf 5p", "DFT's"], [74.7, 33.6, 2, "98% Hf 5s", "DFT's"], [279.5, 435.5, 4, "99% C 1s", "DFT's"]], "BEB_cross_section_Å²": {"12 eV": 0.244, "15 eV": 2.68, "20 eV": 7.76, "30 eV": 14.4, "50 eV": 19.4, "70 eV": 20.3, "100 eV": 19.4, "200 eV": 15.1, "500 eV": 8.68, "1000 eV": 5.22}, "its_peak": {"eV": 70, "Å²": 20.3}, "BEB_rate_coefficient_for_Maxwellian_electrons_m³_per_s": {"kT = 2 eV": 3.6e-16, "kT = 3 eV": 3.6e-15, "kT = 5 eV": 2.6e-14, "kT = 10 eV": 1.4e-13}, "agreement": "Its first level, at 10.12 eV, is 2% above ωB97M-V's vertical ionisation energy. Its peak is 13% above that on Hartree–Fock's levels, and its rate at kT = 3 eV is 32% above theirs."}, "in_ωB97M-V": {"dipole_moment_D": 1.4, "mean_polarisability_Å³": 15.8}, "atoms_in_ωB97X-D3(BJ)_Å": "Hf 0.000 0.000 0.000; C -1.799 -1.406 2.053; C -0.889 -1.780 0.871; H -2.258 -2.289 2.506; H -1.241 -0.891 2.841; H -2.612 -0.744 1.740; H -1.454 -2.313 0.094; H -0.089 -2.460 1.191; Cl 1.315 -0.748 -1.769; Cl -1.812 1.291 -0.695; Cl 1.238 0.964 1.725", "run_times": ["ωB97X-D3(BJ) relaxations of a neutral species, with its vibrations, and its single points in four functionals and with spin–orbit coupling, and its ions at that structure, its Hartree–Fock orbitals and its dipole in small fields, in PySCF (11 atoms): 930 s on 8 vCPUs (AMD EPYC).", "ωB97X-D3(BJ) single points of a neutral and its cation, with the neutral's Hartree–Fock orbitals and G0W0 levels, in PySCF (11 atoms): 87 s on 8 vCPUs (AMD EPYC)."]}